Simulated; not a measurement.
{"formula": "Co2Se", "space_group": "Cmcm", "property": "Bader charges", "method": {"name": "r²SCAN+rVV10, with Bader's analysis of the density", "program": "our DFT code", "known_error": "In our tests on over 100 crystals, our DFT code's and VASP's mean charges of an element differed by 0.01 e in the median, and by about 0.3 e at most, in perchlorates, where our DFT code's match a calculation with all the electrons."}, "notes": ["A Bader charge is not an oxidation state: in a salt it's usually smaller, and in an alloy it also counts how the atoms share the space.", "Our own script averages the atoms' charges, and gives any maximum of the density on a bond between two like atoms of a non-metal or metalloid to those atoms.", "Electrons between the atoms, as in an electride, count as an atom's unless the density has a maximum there.", "The remaining notes are on the crystal's structure and ground state.", "r²SCAN+rVV10 can give a metal moments that are too large, or that the real one lacks, and can choose the wrong order.", "r²SCAN puts the magnetic metals Cr, Fe and Co too low in energy beside many of their compounds, so this crystal's energy above the hull may be too high."], "caution": "The crystal's structure or ground state is in some doubt; see the notes after the results.", "values": {"mean_charges_e": {"Co": 0.22, "Se": -0.44}, "mean_basin_volumes_Å3": {"Co": 11.0, "Se": 25.0}}, "structure": {"cell": {"a": 3.574, "b": 14.639, "c": 3.586}, "sites": [["Co", "4c", 0, 0.051, 0.25], ["Co", "4c", 0, 0.4429, 0.25], ["Se", "4c", 0, 0.6612, 0.25]], "relaxed_in": "r²SCAN+rVV10", "starting_structure": "a calculated one from the Alexandria database"}, "ground_state": {"method": "r²SCAN+rVV10", "program": "our DFT code", "energy_above_hull_meV_per_atom": 134, "magnetic_order": "ferromagnetic", "kind_of_order_is_decided_in_this_method": false}, "notes_on_the_results": {"notes": ["The remaining notes are on the crystal's structure and ground state.", "The magnetic order is undecided, since the lowest states are too close to rank with confidence."]}, "run_times": {"this_property": ["Our DFT code, r²SCAN+rVV10 single point with Bader charges (6 atoms, 1,188 k-points, spin-polarised): 81 s on 16 vCPUs (Intel Xeon)."]}}